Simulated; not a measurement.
{"formula": "TaCo3", "space_group": "R-3m", "property": "core-level shift in X-ray photoemission", "of": {"line": "Ta 4f", "reference": "tantalum, in space group 229"}, "method": {"name": "r²SCAN without spin–orbit coupling, with a core electron lifted to the Fermi level on one atom in a supercell of 48 atoms, and the valence electrons relaxed (ΔSCF). Our own script subtracts the reference crystal's result", "program": "VASP 6.6.1", "known_error": "Our only tests on magnets were ten lines of Fe, Co, Ni, NiO, Co₃Sn₂S₂, CuBi₂O₄ and VN (to which r²SCAN gives moments), of which divalent Cu's lay 1.5 eV below the measured one, and the others from 0.7 below to 0.4 above, while in ionic oxides without moments most lines were about 1 eV too high."}, "notes": ["The sites of Ta are numbered as the structure lists them, and a value without a site is the mean over its atoms.", "A positive shift is a higher binding energy than the reference's. The initial-state part is from the level's depth in the ground state, and the screening part is positive where the hole is screened less well than in the reference. Satellites, vibrations and surfaces are left out.", "The level's depth is from the crystal's own cell, and the screening part from two runs of the supercell with the same settings, with the hole and without. There the hole's atom is a species of its own, and the others may have softer PAW files.", "The reference was calculated at its measured structure.", "The remaining notes are on the crystal's structure and ground state.", "r²SCAN puts the magnetic metals Cr, Fe and Co too low in energy beside many of their compounds, so one that has been made can seem unstable, most of all where that element is among its competing phases.", "r²SCAN can give a metal moments that are too large, or that the real one lacks, and can choose the wrong order."], "structure": {"cell": {"a": 5.13, "c": 18.709}, "sites": [["Ta", "3a", 0, 0, 0], ["Ta", "6c", 0, 0, 0.218], ["Co", "9e", 0.5, 0, 0], ["Co", "18h", 0.1753, 0.8247, 0.1102]], "relaxed_in": "r²SCAN", "starting_structure": "a measured one from the Crystallography Open Database"}, "values": {"binding_energy_from_the_fermi_level_eV": 22.5, "binding_energy_shift_eV": 0.9, "initial_state_part_eV": 0.67, "screening_part_eV": 0.22, "binding_energy_from_the_fermi_level_by_site_eV": {"Ta1": 22.49, "Ta2": 22.5}, "binding_energy_shift_by_site_eV": {"Ta1": 0.89, "Ta2": 0.9}, "initial_state_part_by_site_eV": {"Ta1": 0.65, "Ta2": 0.68}, "screening_part_by_site_eV": {"Ta1": 0.24, "Ta2": 0.22}, "counted_from": "the Fermi level", "reference_counted_from": "the Fermi level"}, "ground_state": {"method": "r²SCAN", "program": "our DFT code", "energy_above_hull_meV_per_atom": 21, "magnetic_order": "ferromagnetic"}, "notes_on_the_results": {"notes": ["The spins were started in the crystal's ferromagnetic order. The reference, tantalum, is calculated with no moments allowed, so any shift includes what the moments themselves do."]}, "run_times": {"this_property": ["VASP, r²SCAN ground state with its core levels, 2 runs: 19 s (1 atom, 23×23×23 k-mesh) and 11 min (12 atoms, 675 k-points, spin-polarised) on 16 vCPUs.", "VASP, r²SCAN ΔSCF core-level binding energy from a ground state and a core-hole run, 3 runs: from 5.0 min (27 atoms, 4×4×4 k-mesh) to 30 min (48 atoms, 50 k-points, spin-polarised) on 16 vCPUs (Intel Xeon), summing to 59 min.", "Together these used 19 vCPU-hours.", "Its runs, timed or not, include those on its reference."]}}